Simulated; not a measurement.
{"title": "H• breaking the Ge–Ge dimer bond of (*Ge)₂(*GeBr)GeBr, on Ge(100)-(2×1), with one Br on each dimer atom", "sort": "a radical's attack on a dimer bond", "process": "chemical etching, by neutral molecules or atoms in a vacuum, with no ions, light or solvent", "equation": "(*Ge)₂(*GeBr)GeBr + H(g) → Ge49–H81–Ge52, with the radical bridging the two atoms whose bond has parted", "notation": "A star marks an atom that is bound to the rest of the solid, a dot a dangling bond, and (g) one molecule or atom in the gas.", "surface": "Ge(100)-(2×1), with one Br on each dimer atom. It was made from the H-ended face, with Br in place of each H.", "molecules": ["H, hydrogen atom"], "series": [{"series": "A radical breaks one of a surface atom's bonds (the surface: Ge(100)-(2×1), with one Br on each dimer atom; the site: 1; the bond: to *GeBr (a dimer bond); the atom's end groups: Br; the atom's bonds to the solid: 3; the atom that the radical attacks: the reacting one)", "what_changes": "the etchant", "here": "H"}, {"series": "A radical breaks one of a surface atom's bonds (the etchant: H; the surface: Ge(100)-(2×1), with one Br on each dimer atom; the site: 1; the atom's end groups: Br; the atom's bonds to the solid: 3; the atom that the radical attacks: the reacting one; the kind of bond: one to the solid)", "what_changes": "the bond", "here": "to *GeBr (a dimer bond)"}, {"series": "A radical breaks one of a surface atom's bonds (the etchant: H; the atom's end groups: Br; the atom's bonds to the solid: 3; the atom that the radical attacks: the reacting one; the kind of bond: one to the solid)", "what_changes": "the surface and its site, and where an atom has unlike bonds the one that breaks", "here": "Ge(100)-(2×1), with one Br on each dimer atom; site 1; (*Ge)₂(*GeBr)GeBr; bond to *GeBr (a dimer bond)"}, {"series": "A radical breaks one of a surface atom's bonds (the etchant: H; the surface: Ge(100)-(2×1), with one Br on each dimer atom; the site: 1; the atom's end groups at first: Br; the atom that the radical attacks: the reacting one; the kind of bond: one to the solid; the earlier steps' gas: Br₂)", "what_changes": "the number of earlier steps on that atom, and where an atom has unlike bonds the one that breaks", "here": "0, (*Ge)₂(*GeBr)GeBr, bond to *GeBr (a dimer bond)"}, {"series": "A radical breaks one of a surface atom's bonds (the etchant: H; the surface: Ge(100)-(2×1), with one X on each dimer atom; the site: 1; the bond: to *GeX (a dimer bond); the atom's end groups: X; the atom's bonds to the solid: 3; the atom that the radical attacks: the reacting one)", "what_changes": "the halogen X", "here": "Br"}], "method": {"slab": "The slab was cut from the bulk crystal, with 7 atomic layers and an H-capped back. The lowest 2 layers and their H are held. For this record DFT relaxed all but the 32 held atoms of the slab's 80 (Ge₅₆H₁₆Br₈), in a periodic cell of 11.31 by 11.31 Å at 90° (1.28 nm²) that is 27.5 Å high. The cell's sides and the held atoms' places were set beforehand, with our DFT code, another plane-wave PAW code.", "dft": "Plane-wave PAW DFT in VASP 6.6.1, with a cutoff of 500 eV, a 2×2 mesh of k-points shifted from Γ by 0.5 and 0.5 of a step, Gaussian smearing of 0.01 eV and a dipole correction. Each gas is one molecule in a box, at the same cutoff. The PAW datasets are VASP's Br_GW, Ge_GW, Ge_d and H_GW, whose projectors are applied in real space on slabs. Of an element's two, the one with the d shell as valence is for its atoms in the bonds that the search named, those that leave, those bound to N, O or F before the step, and a gas's. Structures were converged on r²SCAN+rVV10's own forces, to 0.03 eV/Å unless a doubt says otherwise, by our optimiser, in which a learned potential only chooses the next point. Each energy is then a single point from a fresh start, with its total moment held at a whole number. Where a closed shell on a slab had orbitals that polarise easily, or a narrow gap, a start with opposed moments was tried too, and a triplet if that won, if the gap was narrow or, in r²SCAN+rVV10, if one atom had filled and empty levels close together. A molecule with a small gap was tried at other total moments. Other methods began from r²SCAN+rVV10's moments, and on a slab kept an open shell's total. The lowest state is given, and that search can miss a lower one. The values in HSE06-D3(BJ), rev-vdW-DF2 and RPBE are such single points on r²SCAN+rVV10's structures, and not those methods' own minima or saddles. RPBE has no dispersion term, so can put a state that dispersion binds, as it does a large adsorbed molecule, far too high. Short launches in RPBE start each run, seed its spins, and print the charges of r²SCAN+rVV10's orbitals, which they then hold still. Their energies and forces, of which VASP can warn, aren't used. HSE06's exact exchange is on VASP's coarser grid (PRECFOCK = Fast), which by an estimate puts about 1% of such cases off by 0.02 to 0.05 eV, or over 10% of a small value.", "search": "Paths were searched with the potential PET-MAD (PET-MAD-S 1.6, learned from r²SCAN without spin), with D3(BJ) added. From 1 choice of reacting atoms it relaxed 80 poses with the bonds half made, tried to climb from 1 of them to saddles, and drove the bonds from 10 other starts, and found 6 paths, repeats included. One of the lowest paths was then tried in DFT. A path, or another reaction altogether, may exist. Beside those counts, a second search from 22 new starts, with another learned potential, offered DFT no further path. Paths that begin after some other reaction were refused. That was so for 1 of the first search's tries, so another reaction may come first. Products with no other broken bond were also sought from every side of the bond. In a further try DFT led the etchant to the bond along 5 open lines, which PET-MAD had helped to choose. On a line, one of the etchant's atoms was held near points 0.2 Å apart while the rest relaxed roughly, and was then let go. Saddles were sought freely from the humps of any line that ended as asked. Of 5 starts, 4 gave the step's new bonds with no other change, and 1 took the etchant to another atom or bond. On 2 lines of the former, the saddle that was found led elsewhere. That gave no whole path that could be used.", "zero_point_terms": "They are harmonic, from the vibrations of 9 atoms at and around the reacting bonds, with all the others held. DFT's are from central differences of 0.03 Å, which soften the turning of an X–H, so that a free H₂'s or HF's reads up to about 200i cm⁻¹. "}, "known_errors": ["For five abstractions of H from silanes and germane by H or Br atoms in the gas, whose measured activation energies are 0.03 to 0.22 eV, r²SCAN+rVV10 and HSE06-D3(BJ) gave no barrier, and CCSD(T) on r²SCAN+rVV10's paths was 67% too low, so all missed our mark. The highest step of one atom's removal didn't predict the measured activation energies of eight whole etches of Si and SiO₂, and missed our mark. Three of those, all by halogens or their atoms, had a stage for which no path to a stable product was found, and the other five were off by 0.8 eV on average (about 80%). These checks, and any counts of repeated searches, are from calculations in our DFT code, another code. The quickest 26 of 28 steps that were searched afresh in both codes had the same sort of outcome, though in one a search found only a part of the path. Their r²SCAN+rVV10 barriers and other energies differed by a mean 0.018 eV (under 2%), and by at most 0.05 eV but for two reaction energies (0.13 and 0.28 eV), whose searches probably found different products. The other 2 weren't compared.", "In a random 44 steps with a whole barrier, a harder search from another seed moved that by a mean 0.04 eV (3%), and lowered no highest saddle by over 0.05 eV, but in two it found only a barrier 0.3 or 0.5 eV (5 or 48%) higher. Of eight with a partial or stray path, it lowered one by 1.05 eV (75% of those barriers' mean). Of 11 with no barrier, it gave a saddle in one. ", "Energies are electronic ones, extrapolated to no smearing, with no zero-point, thermal or entropy terms and no spin–orbit coupling. They hold for this slab and coverage, and the slab's size wasn't varied for this case.", "So the lack of a path doesn't show that this step is hard."], "doubts": ["Semilocal DFT spreads an unpaired electron too widely, which usually lowers a radical's barriers, and can remove them."], "reacting_bonds": {"mechanism_searched": "The radical binds to the reacting Ge atom, and the bond parts. An attack on the bond's other atom is another step.", "where_the_product's_search_began": "directly", "bonds_to_form": ["Ge49–H81"], "bonds_to_break": ["Ge49–Ge52"]}, "values": [{"quantity": "barrier", "definition": "No path was found.", "eV": null}, {"quantity": "reaction energy", "definition": "The energy of the surface after the step less that of the reactants apart. It's negative where the step releases energy.", "eV": {"r²SCAN+rVV10": -1.12, "HSE06-D3(BJ)": -0.96, "rev-vdW-DF2": -1.29, "RPBE": -0.98}, "agreement": "The slab's 3 methods with dispersion agree on the sign, and span 0.33 eV, or 29% of r²SCAN+rVV10's value. RPBE, without dispersion, has the same sign as r²SCAN+rVV10.", "zero_point_term_to_add_eV": {"r²SCAN+rVV10": 0.14}}, {"quantity": "reaction energy to the lowest product found", "definition": "The step's energy, to the lowest product of a separate search over sites and conformers, which a learned potential proposed and DFT relaxed. No path to that product was calculated. This case's series take this value. Its route or site: directly. In it Ge49 is bonded to H81, Br73, Ge42 and Ge41; Ge52 is bonded to Br76, Ge44 and Ge45; H81 is bonded to Ge49. Unlike in the equation, its radical doesn't bridge the parted bond.", "eV": {"r²SCAN+rVV10": -1.42, "HSE06-D3(BJ)": -1.33, "rev-vdW-DF2": -1.57, "RPBE": -1.14}, "agreement": "The slab's 3 methods with dispersion agree on the sign, and span 0.24 eV, or 17% of r²SCAN+rVV10's value. RPBE, without dispersion, has the same sign as r²SCAN+rVV10."}], "notes": ["HSE06-D3(BJ)'s values, and any that build on them, are less sure for the surface after the step, where r²SCAN+rVV10's gap is under 0.3 eV, since exact exchange on so few k-points can open a false gap."], "states": {"about": "All of these are r²SCAN+rVV10's, unless a key names another method. An atom's number is its place in the cell, and a bonded neighbour is any atom within about 1.3 times the sum of the covalent radii, which at a saddle can be a mere contact. Energies count from the surface before the step, with any arriving gas far away. An atom's moment is that within its Voronoi cell. A slab's gap and edges are those of the whole thin slab at its k-points, surface states and underside included, so they aren't the material's own. Those points omit Γ, so they can overstate even the slab's gap, and serve only to compare states. The dipole is the whole cell's, and is positive where its positive end is on top. Bader's charges are left out where their basins were doubtful, and on a slab with covalent bonds between like atoms, where their signs can mislead. Hirshfeld's are on another scale, and are usually several times smaller. ", "in_order": [{"state": "the surface before the step", "is": "a minimum", "lengths_Å": {"Ge49–Ge52": 2.52}, "bonded_neighbours_Å": {"Ge49": "Br73 2.30, Ge42 2.45, Ge41 2.45, Ge52 2.52", "Ge52": "Br76 2.30, Ge44 2.45, Ge45 2.45, Ge49 2.52"}, "hirshfeld_charges_e": {"Ge49": 0.09, "Ge52": 0.09}, "gap_eV": {"r²SCAN+rVV10": 1.26, "HSE06-D3(BJ)": 1.64}, "band_edges_from_the_vacuum_eV": {"r²SCAN+rVV10": {"highest_filled": -6.04, "lowest_empty": -4.78}, "HSE06-D3(BJ)": {"highest_filled": -6.29, "lowest_empty": -4.66}}, "dipole_e_Å": -0.91}, {"state": "the arriving gas", "is": "an atom of H", "bonded_neighbours_Å": {"H81": "none"}, "hirshfeld_charges_e": {"H81": 0.0}, "moments_muB": {"molecule": 1.0, "H81": 1.0}}, {"state": "the surface after the step", "is": "a minimum", "energy_eV": -1.12, "lengths_Å": {"Ge49–H81": 1.73, "Ge49–Ge52": 3.42}, "bonded_neighbours_Å": {"Ge49": "H81 1.73, Br73 2.30, Ge42 2.44, Ge41 2.44", "Ge52": "H81 1.73, Br76 2.30, Ge45 2.44, Ge44 2.44", "H81": "Ge52 1.73, Ge49 1.73"}, "hirshfeld_charges_e": {"Ge49": 0.14, "Ge52": 0.14, "H81": -0.08}, "moments_muB": {"cell": 1.0, "Ge49": 0.16, "Ge52": 0.16}, "gap_eV": {"r²SCAN+rVV10": 0.24, "HSE06-D3(BJ)": 0.48}, "band_edges_from_the_vacuum_eV": {"r²SCAN+rVV10": {"highest_filled": -5.13, "lowest_empty": -4.89}, "HSE06-D3(BJ)": {"highest_filled": -5.25, "lowest_empty": -4.76}}, "dipole_e_Å": -0.86, "other_bonds_since_the_reactants": "Ge52–H81 formed"}]}, "structures": {"about": "Positions in Å of the reacting groups and the atoms that hold them, with the vacuum along +z. The minima and saddles are r²SCAN+rVV10's. The slab is periodic in its plane, so two bonded atoms may be printed a cell apart.", "the surface before the step": "Ge41 4.31 4.18 14.03; Ge42 7.13 7.01 14.03; Ge44 7.01 1.48 14.03; Ge45 9.84 4.30 14.03; Ge49 6.18 5.13 15.29; Ge52 7.97 3.35 15.29; Br73 5.65 5.67 17.47; Br76 8.52 2.80 17.46", "the surface after the step": "Ge41 4.25 4.21 14.03; Ge42 7.10 7.06 14.04; Ge44 7.04 1.42 14.04; Ge45 9.89 4.27 14.04; Ge49 5.87 5.44 15.39; Ge52 8.29 3.03 15.39; Br73 5.21 6.10 17.49; Br76 8.95 2.37 17.50; H81 7.08 4.23 15.66"}, "run_times": ["search for the step's paths with the learned potential PET-MAD and D3(BJ), 2 runs (81 atoms): 1,016 to 1,740 s each on 16 vCPUs (AMD EPYC, Intel Xeon).", "starts for a second search with the learned potential PET-MAD and D3(BJ), 2 runs (81 atoms): 123 to 200 s each on 8 vCPUs (AMD EPYC).", "searches for saddles and their ends with a learned potential, and not DFT, 2 runs (81 atoms): 98 to 120 s each on one shared H100.", "search for the lowest product with the learned potential PET-MAD and D3(BJ) (81 atoms): 142 s on 16 vCPUs (AMD EPYC).", "single points on a second search's paths with the learned potential PET-MAD and D3(BJ) (81 atoms): 18 s on 4 vCPUs (AMD EPYC).", "single points of a molecule or a capped cluster in HSE06-D3(BJ), ωB97M-V, r²SCAN+rVV10, in a triple-zeta basis, in PySCF, 4 runs (25 to 26 atoms): 596 to 1,353 s each on 16 vCPUs (AMD EPYC, Intel Xeon).", "single points of a molecule or a capped cluster in HSE06-D3(BJ), ωB97M-V, r²SCAN+rVV10, in a triple-zeta basis, in PySCF (1 atoms): 7 s on 8 vCPUs (Intel Xeon).", "search for open lines to the bond with the learned potential PET-MAD and D3(BJ) (81 atoms): 258 s on 16 vCPUs (AMD EPYC).", "search for an intact product with the learned potential PET-MAD and D3(BJ) (81 atoms): 260 s on 16 vCPUs (AMD EPYC)."]}